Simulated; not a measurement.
{"formula": "CaMnZnH6", "space_group": "P6_3/mmc", "property": "band gap", "method": {"name": "HSE06, without phonons or spin–orbit coupling", "program": "dft", "known_error": "In our tests on 44 magnetic insulators of 3d metals, HSE06 missed the measured gap, mostly an edge of absorption, by 0.7 eV on average, and was usually too wide."}, "notes": ["Whether the gap is direct is judged in the zone of the magnetic cell, which is 4 times as large as the crystal's primitive cell and folds its bands.", "HSE06 can hold up moments and open a false gap in a compound that is really a metal, as many with one d electron or a mixed valence are.", "The remaining notes are on the crystal's structure and ground state.", "r²SCAN can choose the wrong magnetic order, or give one to a crystal that really has none."], "caution": "The crystal's structure or ground state is in some doubt; see the notes after the results.", "structure": {"cell": {"a": 4.476, "c": 8.888}, "sites": [["Ca", "2a", 0, 0, 0], ["Mn", "2c", "1/3", "2/3", 0.25], ["Zn", "2d", "1/3", "2/3", 0.75], ["H", "12k", 0.4822, 0.9644, 0.1229]], "relaxed_in": "r²SCAN", "starting_structure": "a calculated one from the Alexandria database"}, "values": {"band_gap_eV": 1.55, "gap_type": "indirect", "least_direct_gap_eV": 1.76, "sizes_of_the_largest_moments_within_atomic_spheres_μB": {"Mn": 0.74}}, "ground_state": {"method": "r²SCAN", "program": "dft", "energy_above_hull_meV_per_atom": 69, "band_gap_eV": 0.5, "magnetic_order": "antiferromagnetic"}, "notes_on_the_results": {"notes": ["The remaining notes are on the crystal's structure and ground state.", "In its magnetic order, a distortion strains the crystal by up to 0.5% and shifts atoms by up to 0.05 Å, which is averaged out in the structure that is given."]}, "run_times": {"this_property": ["HSE06 single point with band energies (72 atoms, 3×3×3 k-mesh, bands at 8 k-points, spin-polarised): 4.4 min on 32 vCPUs (Intel Xeon)."]}}